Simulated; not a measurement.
{"formula": "BaCaMgSbAs", "space_group": "Cmc2_1", "property": "surface energy and band edges", "of": {"face": "(0 2 1)", "terminations": ["half a plane of BaAs, with Ca at 0.37 Å beneath it as cut", "half a plane of BaAs, with Sb at 1.69 Å beneath it as cut"]}, "method": {"name": "r²SCAN+rVV10 on a slab", "program": "dft"}, "notes": ["The cut leaves half of one plane on each side, and a face that ends in a whole plane can have very different values.", "The slab's two sides differ, so its energy and stress are their means, and any pair of numbers is in the order of the terminations.", "The slab is bare and stoichiometric. A learned potential (PET-OMat) chose its cut.", "The values leave out spin–orbit coupling.", "The remaining notes are on the crystal's structure and ground state.", "Without spin–orbit coupling, a narrow gap in r²SCAN+rVV10 of a compound of Sb, Te, Hg or Tl can be too wide as well as too narrow."], "caution": "Some of these results are doubtful; see the notes after them.", "values": {"mean_surface_energy_J_per_m2": null, "ionisation_energy_eV": null, "electron_affinity_eV": null}, "structure": {"cell": {"a": 4.596, "b": 18.399, "c": 7.204}, "sites": [["Ba", "4a", 0, 0.1913, 0], ["Ca", "4a", 0, 0.0203, 0.2775], ["Mg", "4a", 0, 0.4113, 0.117], ["Sb", "4a", 0, 0.1648, 0.511], ["As", "4a", 0, 0.4478, 0.4893]], "relaxed_in": "r²SCAN+rVV10", "starting_structure": "a calculated one from the Open Quantum Materials Database", "slab": {"atoms": 80, "thickness_A": 22.7, "surface_cell": {"a": 9.19, "b": 11.91, "gamma": 101.1}}}, "ground_state": {"method": "r²SCAN+rVV10", "program": "dft", "energy_above_hull_meV_per_atom": 8, "magnetic_order": "none"}, "notes_on_the_results": {"notes": ["As cut, the slab has an electric field inside, from a polar cut or from charge that passes between its sides, and it wasn't relaxed. Another termination of this face needn't have one. Such a field tilts a slab's levels, and makes its energy depend on its thickness. So its figures are unreliable, and none is given as a value.", "The cut breaks 5.6 Ba–Sb (3.51 to 3.71 Å), 3.7 Ba–As (3.44 Å), 3.7 Ca–As (3.06 to 3.15 Å), 1.9 Ca–Sb (3.15 Å) and 1.9 Mg–As (2.75 to 2.77 Å) bonds per nm², for the two new faces together."], "on_the_method": {"known_error": "None applies, since it gives no value."}}, "run_times": {"this_property": ["The learned potential PET-OMat, first guess at the structure, which DFT may not use (10 atoms): 9 s on 4 vCPUs (AMD EPYC).", "The learned potential PET-OMat, screening and relaxations of candidate slabs, 4 runs (at most 128 atoms): from 26 s (1 face) to 3.6 min (13 faces) on 16 vCPUs (AMD EPYC), summing to 6.3 min.", "r²SCAN+rVV10 relaxation in a fixed cell, 4 runs (cell with vacuum): from 24 s (20 atoms, 20 k-points, 4 steps) to 7.9 min (80 atoms, 8 k-points, 7 steps) on 16 vCPUs (Intel Xeon), summing to 10 min.", "r²SCAN+rVV10 single point, 15 runs: from 16 s (20 atoms, 28 k-points, cell with vacuum) to 9.8 min (80 atoms, 30 k-points, cell with vacuum) on 16 vCPUs (Intel Xeon), summing to 30 min.", "r²SCAN+rVV10 single point, 5 runs: from 21 s (10 atoms, 126 k-points) to 55 s (10 atoms, 120 k-points) on 4 vCPUs (Intel Xeon), summing to 3.5 min.", "r²SCAN+rVV10 single point with band energies, 2 runs (cell with vacuum): 89 s (30 atoms, 28 k-points, bands at 22 k-points) and 4.4 min (80 atoms, 8 k-points, bands at 10 k-points) on 16 vCPUs (Intel Xeon).", "r²SCAN+rVV10 single point with band energies, 2 runs (10 atoms, bands at 1 k-point): 9 s (48 k-points) and 13 s (80 k-points) on 4 vCPUs (Intel Xeon).", "HSE06 single point with band energies (10 atoms, 48 k-points, bands at 2 k-points): 32 s on 16 vCPUs (AMD EPYC).", "HSE06 single point, 2 runs (cell with vacuum): 84 s (20 atoms, 12 k-points) and 5.3 min (50 atoms, 3 k-points) on 16 vCPUs (Intel Xeon).", "Together these used 16 vCPU-hours.", "These runs were for 5 cuts of its faces together."]}}